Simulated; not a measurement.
{"what": "Decomposition of SiH2F2 in the gas", "formula": "SiH2F2", "about": "The first step by which one uncharged molecule falls into two, in the gas, which competes with atomic layer deposition. Routes of several steps, chains of radicals, reactions between molecules and those on surfaces weren't searched, and any of them can be far faster. The molecule is a precursor, a co-reactant or a possible by-product of a cycle that deposits a conductor, and may never have been made. Formulas show which atoms are joined, and no multiple bonds.", "method": {"program": "The DFT code, in Gaussian basis sets, with all electrons and scalar relativity (X2C), but for the values that are marked as in plane waves.", "search": "The learned potential OrbMol-v2 searched each species' shapes, conformers and spins. It also ranked the breaking of every bond outside a ring, and the usual eliminations, in which an atom or group moves through a ring of up to six to another that then leaves. It sought the saddles of up to six with low products. DFT followed the loss of each ligand from a metal, and what the potential found likeliest of the rest. Retro-ene steps, those that break two bonds of a ring, and most within one alkyl group weren't searched.", "structures": "The lowest few forms of each low spin, and the saddles, were relaxed in PBE0-D3(BJ), which also gave the harmonic vibrations. That used x2c-TZVPPall on C and H, and the energies' basis on other atoms.", "energies": "Single points on those structures, each with a search for lower electronic states, in x2c-TZVPPall (quadruple zeta from K on) with added diffuse functions, and with no counterpoise correction. Open shells are unrestricted, and so is a singlet where that lowers it. Each species has the spin that is lowest in ωB97M-V, which is the main method, and a saddle has the molecule's. ωB97M(2) is a double hybrid, which can fail badly for a partly filled d shell.", "CCSD(T)": "On restricted Hartree–Fock orbitals, in x2c-TZVPPall, plus MP2's change on going to x2c-QZVPPall with added diffuse functions. Hf to Hg instead have cc-pwCVTZ-PP and cc-pwCVQZ-PP, with core potentials. The valence is correlated, with any shells just under it. It isn't extrapolated to a complete basis.", "plane_waves": "Four functionals that are used on metals' surfaces are shown for comparison, and enter no rate. They are PAW single points on the same structures and spins, with 10 Å or more between periodic images, and cutoffs centred on 510 or 570 eV. RPBE has no dispersion, and optB88-vdW is close kin to rev-vdW-DF2, so their agreement shows little.", "thermal_terms": "An ideal gas of rigid rotors with unscaled harmonic vibrations, in one conformer. The entropy of modes under about 100 cm⁻¹ is damped by Grimme's formula. All the methods share these terms, and the spin–orbit shift.", "charges_and_bond_orders": "Intrinsic charges come from the DFT code's own form of intrinsic atomic orbitals, and bond orders are Wiberg–Mayer indices in similar orbitals.", "rates": "A channel with a saddle has transition-state theory's rate, with no tunnelling. One without is a rough ceiling, as no path was calculated: the equilibrium constant, times the rate at which its products would rejoin at every collision of hard spheres 5 Å across. That ceiling and kT/h cap every channel. A barrier to rejoining, a change of spin or the need to line up can make the real rate lower by powers of ten. Each is then slowed to 100 Pa of N2 by Lindemann and Hinshelwood's formula, with strong collisions and harmonic states. They're forward rates alone, and an error of 10 kJ/mol changes one 8-fold at 300 °C. The shared entropies' error can be tenfold too, and isn't in the spread."}, "check_against_measurements": "A check on 9 measured activation energies (of β-hydride elimination from alkyls of B, Al and Ga, and of the decay of SiH4, Si2H6 and GeH4) missed its marks, as only 5 gave a saddle in PBE0. With ωB97M-V added for such saddles, 9 of the same cases give one, and ωB97M-V is off by a mean of 10 kJ/mol (6.3%), and most on Si2H6, whose saddle lies under its products. Its changes between like molecules are 83% off, and too few are clear for a verdict. On 36 measured main-group bond enthalpies (nearly all to H, halogens or alkyls, and none of them to Ga or In), ωB97M-V is off by a mean of 10 kJ/mol (3.1%), and passes the marks that were set beforehand. Those had too few cases like this molecule's fastest channel to check it. Against 5 measured rates of silanes' and aluminium alkyls' eliminations at high pressure, the rates were off by a mean factor of 18.1 in ωB97M-V, 19.8 in PBE0-D3(BJ) and 86.0 in r²SCAN-D4. As free-energy barriers, in ωB97M-V, 8 differences between them of over 0.2 eV (0.68 on average) were 29% off, and 100% had the right sign. So ωB97M-V missed our pass mark (tenfold, with differences under 50% off and 85% right in sign). No transition metal's rate was checked, nor the slowing at low pressure.", "searched": {"starts_of_the_molecule": 16, "channels_ranked_by_the_learned_potential": 5, "saddles_sought": 2, "saddles_that_it_found": 2}, "channels": [{"reaction": "SiH2F2 → SiF2 + H2", "how": "H and H join and leave the same Si", "products_less_the_molecule": {"enthalpy_at_298_K_kJ_per_mol": {"ωB97M-V": 130.2, "PBE0-D3(BJ)": 149.5, "r²SCAN-D4": 154.1, "ωB97M(2)": 137.4, "CCSD(T)": 144.3}, "agreement": "They agree on its sign, and span 24 kJ/mol, or 18% of ωB97M-V's.", "the_same_in_plane_waves": {"rev-vdW-DF2": 119.7, "r²SCAN+rVV10": 155.1, "optB88-vdW": 121.1, "RPBE": 115.2}, "PBE0-D3(BJ)_entropy_at_298_K_and_1_bar_J_per_mol_K": 125}, "saddle": {"notes": "It's the lowest of 16 tries with the learned potential, refined in PBE0-D3(BJ). It was followed downhill to both sides in PBE0-D3(BJ).", "over_the_molecule": {"enthalpy_at_298_K_kJ_per_mol": {"ωB97M-V": 355.5, "PBE0-D3(BJ)": 341.4, "r²SCAN-D4": 335.9, "ωB97M(2)": 367.6, "CCSD(T)": 355.2}, "agreement": "They agree on its sign, and span 32 kJ/mol, or 9% of ωB97M-V's.", "the_same_in_plane_waves": {"rev-vdW-DF2": 316.7, "r²SCAN+rVV10": 336.0, "optB88-vdW": 322.9, "RPBE": 315.7}, "PBE0-D3(BJ)_entropy_at_298_K_and_1_bar_J_per_mol_K": 7}, "in_PBE0-D3(BJ)": {"imaginary_wavenumber_cm⁻¹": 1530, "breaking": [{"bond": "Si–H", "length_Å": 1.759, "PBE0_order": 0.76}, {"bond": "Si–H", "length_Å": 1.483, "PBE0_order": 0.75}], "forming": [{"bond": "H–H", "length_Å": 1.24, "PBE0_order": 0.18}], "atoms_Å": "F 0.000 0.000 0.000; Si -0.570 -1.404 0.482; H -2.171 -1.213 -0.219; H -1.430 -2.181 -0.444; F -1.023 -1.249 1.998"}}, "forward_rate_at_300_°C": {"log10_per_s_in_100_Pa_of_N2": {"ωB97M-V": -19.1, "PBE0-D3(BJ)": -17.9, "r²SCAN-D4": -17.4, "ωB97M(2)": -20.2, "CCSD(T)": -19.1}, "in_ωB97M-V": {"at_high_pressure": {"log10_per_s": -19.0, "Arrhenius_energy_kJ_per_mol": 360, "log10_of_the_prefactor_per_s": 13.9}, "log10_of_the_share_of_10_Pa_of_this_reactant_that_this_step_alone_would_split_at_equilibrium": -0.7}}}, {"reaction": "SiH2F2 → SiHF + HF", "how": "H and F join and leave the same Si", "products_less_the_molecule": {"enthalpy_at_298_K_kJ_per_mol": {"ωB97M-V": 332.6, "PBE0-D3(BJ)": 340.0, "r²SCAN-D4": 361.5, "ωB97M(2)": 338.2, "CCSD(T)": 341.8}, "agreement": "They agree on its sign, and span 29 kJ/mol, or 9% of ωB97M-V's.", "the_same_in_plane_waves": {"rev-vdW-DF2": 326.7, "r²SCAN+rVV10": 367.5, "optB88-vdW": 332.1, "RPBE": 308.7}, "PBE0-D3(BJ)_entropy_at_298_K_and_1_bar_J_per_mol_K": 150}, "saddle": {"notes": "It's the lowest of 16 tries with the learned potential, refined in PBE0-D3(BJ). It was followed downhill to both sides in PBE0-D3(BJ).", "over_the_molecule": {"enthalpy_at_298_K_kJ_per_mol": {"ωB97M-V": 364.5, "PBE0-D3(BJ)": 357.6, "r²SCAN-D4": 358.4, "ωB97M(2)": 374.9, "CCSD(T)": 382.3}, "agreement": "They agree on its sign, and span 25 kJ/mol, or 7% of ωB97M-V's.", "the_same_in_plane_waves": {"rev-vdW-DF2": 331.4, "r²SCAN+rVV10": 361.9, "optB88-vdW": 339.3, "RPBE": 326.1}, "PBE0-D3(BJ)_entropy_at_298_K_and_1_bar_J_per_mol_K": 20}, "in_PBE0-D3(BJ)": {"imaginary_wavenumber_cm⁻¹": 1222, "breaking": [{"bond": "Si–H", "length_Å": 1.674, "PBE0_order": 0.56}, {"bond": "Si–F", "length_Å": 1.949, "PBE0_order": 0.49}], "forming": [{"bond": "F–H", "length_Å": 1.143, "PBE0_order": 0.34}], "atoms_Å": "F 0.000 0.000 0.000; Si -0.811 -1.599 0.764; H -1.134 -0.147 -0.006; H 0.083 -2.649 0.176; F -0.303 -1.537 2.279"}}, "forward_rate_at_300_°C": {"log10_per_s_in_100_Pa_of_N2": {"ωB97M-V": -19.5, "PBE0-D3(BJ)": -18.9, "r²SCAN-D4": -18.9, "ωB97M(2)": -20.4, "CCSD(T)": -21.0}, "in_ωB97M-V": {"at_high_pressure": {"log10_per_s": -19.1, "Arrhenius_energy_kJ_per_mol": 369, "log10_of_the_prefactor_per_s": 14.6}, "log10_of_the_share_of_10_Pa_of_this_reactant_that_this_step_alone_would_split_at_equilibrium": -9.2}}}, {"reaction": "SiH2F2 → SiHF2 + H", "how": "a covalent bond breaks", "products_less_the_molecule": {"enthalpy_at_298_K_kJ_per_mol": {"ωB97M-V": 403.8, "PBE0-D3(BJ)": 380.8, "r²SCAN-D4": 382.0, "ωB97M(2)": 403.5, "CCSD(T)": 405.6}, "agreement": "They agree on its sign, and span 25 kJ/mol, or 6% of ωB97M-V's.", "the_same_in_plane_waves": {"rev-vdW-DF2": 386.6, "r²SCAN+rVV10": 381.9, "optB88-vdW": 386.8, "RPBE": 364.8}, "PBE0-D3(BJ)_entropy_at_298_K_and_1_bar_J_per_mol_K": 124}, "ceiling_on_the_forward_rate_at_300_°C": {"log10_per_s_in_100_Pa_of_N2": {"ωB97M-V": -22.1, "PBE0-D3(BJ)": -20.2, "r²SCAN-D4": -20.3, "ωB97M(2)": -22.1, "CCSD(T)": -22.2}, "in_ωB97M-V": {"at_high_pressure": {"log10_per_s": -19.6, "Arrhenius_energy_kJ_per_mol": 405, "log10_of_the_prefactor_per_s": 17.3}, "log10_of_the_share_of_10_Pa_of_this_reactant_that_this_step_alone_would_split_at_equilibrium": -13.1}}}], "these_channels_together": {"conditions": "10 Pa of the vapour in 100 Pa of N2. In ωB97M-V at 300 °C the fastest is SiH2F2 → SiF2 + H2, which has the rate of its saddle. It's for single molecules, with no oligomer counted.", "fastest_of_them_at_300_°C": "the same in every method", "log10_of_the_forward_rate_per_s": {"100 °C": {"ωB97M-V": -36.5, "PBE0-D3(BJ)": -34.6, "r²SCAN-D4": -33.9, "ωB97M(2)": -38.1, "CCSD(T)": -36.5}, "200 °C": {"ωB97M-V": -25.9, "PBE0-D3(BJ)": -24.4, "r²SCAN-D4": -23.9, "ωB97M(2)": -27.1, "CCSD(T)": -25.9}, "300 °C": {"ωB97M-V": -18.9, "PBE0-D3(BJ)": -17.8, "r²SCAN-D4": -17.4, "ωB97M(2)": -20.0, "CCSD(T)": -19.1}, "400 °C": {"ωB97M-V": -14.1, "PBE0-D3(BJ)": -13.2, "r²SCAN-D4": -12.8, "ωB97M(2)": -15.0, "CCSD(T)": -14.3}}, "spread_across_methods_in_powers_of_ten": {"100 °C": 4.3, "200 °C": 3.3, "300 °C": 2.6, "400 °C": 2.1}, "°C_at_which_the_forward_rate_reaches_0.01_per_s": {"ωB97M-V": "over 800", "PBE0-D3(BJ)": "over 800", "r²SCAN-D4": "over 800", "ωB97M(2)": "over 800", "CCSD(T)": "over 800"}, "°C_at_which_SiH2F2 → SiF2 + H2_alone_would_split_1%_of_10_Pa_of_its_reactant_at_equilibrium": {"ωB97M-V": 195, "PBE0-D3(BJ)": 260, "r²SCAN-D4": 275, "ωB97M(2)": 220, "CCSD(T)": 245}}, "species": [{"species": "SiH2F2", "spin_in_ωB97M-V": "singlet", "in_PBE0-D3(BJ)": {"bond_lengths_Å": {"Si–F": [1.59], "Si–H": [1.47]}, "dipole_moment_D": 1.51, "highest_filled_level_eV": -9.91, "orbital_gap_eV": 9.74, "zero_point_energy_kJ_per_mol": 59.9, "entropy_at_298_K_J_per_mol_K": 263, "atoms_Å": "F 0.000 0.000 0.000; Si -1.088 -1.069 0.436; H -2.420 -0.552 0.078; H -0.743 -2.363 -0.178; F -1.016 -1.226 2.012"}}, {"species": "SiHF2", "spin_in_ωB97M-V": "doublet", "in_PBE0-D3(BJ)": {"bond_lengths_Å": {"Si–F": [1.59], "Si–H": [1.49]}, "atoms_Å": "F 0.000 0.000 0.000; Si 1.351 -0.636 -0.551; H 1.015 -1.957 -1.157; F 1.877 0.310 -1.718"}}, {"species": "H", "spin_in_ωB97M-V": "doublet"}, {"species": "SiF2", "spin_in_ωB97M-V": "singlet", "in_PBE0-D3(BJ)": {"bond_lengths_Å": {"Si–F": [1.6]}, "atoms_Å": "F 0.000 0.000 0.000; Si 1.590 -0.198 -0.012; F 1.700 -1.678 -0.615"}}, {"species": "H2", "spin_in_ωB97M-V": "singlet", "in_PBE0-D3(BJ)": {"bond_lengths_Å": {"H–H": [0.74]}, "atoms_Å": "H 0.000 0.000 0.000; H -0.017 0.678 -0.309"}}, {"species": "HF", "spin_in_ωB97M-V": "singlet", "in_PBE0-D3(BJ)": {"bond_lengths_Å": {"F–H": [0.92]}, "atoms_Å": "F 0.000 0.000 0.000; H -0.915 -0.015 -0.076"}}, {"species": "SiHF", "spin_in_ωB97M-V": "singlet", "in_PBE0-D3(BJ)": {"bond_lengths_Å": {"Si–F": [1.61], "Si–H": [1.54]}, "atoms_Å": "F 0.000 0.000 0.000; Si 0.552 -0.782 -1.299; H 0.063 -2.179 -0.874"}}], "relaxed_again_in_plane_waves": {"method": "From the same search, relaxed in rev-vdW-DF2 with the spin held, and with vibrations by finite differences. Its entropy is harmonic, at 1 bar, with softer modes raised to 50 cm⁻¹.", "species": [{"species": "SiH2F2", "in_rev-vdW-DF2": {"spin": "singlet", "entropy_at_298_K_J_per_mol_K": 263, "wavenumbers_cm⁻¹_(imaginary_as_negative)": "304 686 707 828 864 941 953 2216 2232"}}]}, "run_times": ["search over shapes, conformers and spins, with the learned potential OrbMol-v2, 6 runs (2 to 5 atoms): 8 to 16 s each on 4 vCPUs (AMD EPYC, Intel Xeon).", "rev-vdW-DF2 relaxations and vibrations in plane waves, in the DFT code (5 atoms): 166 s on 8 vCPUs (AMD EPYC).", "single points in four functionals in plane waves, in the DFT code, 10 runs (1 to 5 atoms): 44 to 114 s each on 8 vCPUs (AMD EPYC).", "PBE0-D3(BJ) relaxations and vibrations, in the DFT code, 7 runs (1 to 5 atoms): 3 to 40 s each on 4 vCPUs (AMD EPYC).", "single points in four functionals, with PBE0's charges and bond orders, in the DFT code, 9 runs (1 to 5 atoms): 4 to 37 s each on 4 vCPUs (AMD EPYC).", "survey of the ways to fall apart, with the learned potential OrbMol-v2 (5 atoms): 23 s on 4 vCPUs (AMD EPYC).", "CCSD(T) in a triple-zeta basis, and MP2 in a quadruple-zeta one, in the DFT code, 9 runs (1 to 5 atoms): 2 to 14 s each on 4 vCPUs (AMD EPYC).", "search for a saddle point, with the learned potential OrbMol-v2, 2 runs (5 atoms): 30 s each on 4 vCPUs (AMD EPYC).", "PBE0-D3(BJ) saddle search and vibrations, in the DFT code, 2 runs (5 atoms): 42 to 46 s each on 4 vCPUs (AMD EPYC)."]}